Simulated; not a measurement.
{"formula": "Hf3NiIr2Ga2Al", "space_group": "Amm2", "property": "Bader charges", "method": {"name": "r²SCAN, with Bader's analysis of the density", "program": "our DFT code", "known_error": "In our tests on over 100 crystals, our DFT code's and VASP's mean charges of an element differed by 0.01 e in the median, and by about 0.3 e at most, in perchlorates, where our DFT code's match a calculation with all the electrons."}, "notes": ["A Bader charge is not an oxidation state: in a salt it's usually smaller, and in an alloy it also counts how the atoms share the space.", "Our own script averages the atoms' charges, and gives any maximum of the density on a bond between two like atoms of a non-metal or metalloid to those atoms.", "Electrons between the atoms, as in an electride, count as an atom's unless the density has a maximum there.", "The values leave out spin–orbit coupling."], "values": {"mean_charges_e": {"Hf": 1.7, "Ni": -1.59, "Ir": -2.35, "Ga": -0.15, "Al": 1.5}, "mean_basin_volumes_Å3": {"Hf": 13.1, "Ni": 18.1, "Ir": 24.8, "Ga": 15.6, "Al": 8.5}}, "structure": {"cell": {"a": 3.218, "b": 12.607, "c": 7.227}, "sites": [["Hf", "2a", 0, 0, 0], ["Hf", "4d", 0, 0.1968, 0.4185], ["Ni", "2a", 0, 0, 0.6128], ["Ir", "4e", 0.5, 0.1644, 0.1167], ["Ga", "4e", 0.5, 0.1305, 0.7415], ["Al", "2b", 0.5, 0, 0.3551]], "relaxed_in": "r²SCAN", "starting_structure": "a calculated one from the Open Quantum Materials Database"}, "ground_state": {"method": "r²SCAN", "program": "our DFT code", "energy_above_hull_meV_per_atom": 4, "magnetic_order": "none"}, "run_times": {"this_property": ["Our DFT code, r²SCAN single point with Bader charges (9 atoms, 600 k-points): 94 s on 4 vCPUs (Intel Xeon)."]}}